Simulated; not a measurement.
{"formula": "Rb6Si2O7", "space_group": "P2_1/c", "property": "dielectric response", "method": {"name": "r²SCAN perturbation theory, at 0 K", "program": "dft", "known_error": "In our tests against measurements, in r²SCAN, electronic permittivities of main-group and closed-shell compounds were typically 4% too high (65 crystals), and static ones under 20 were 4% off (85, mostly measured at room temperature)."}, "notes": ["The indices and the reflectance, at normal incidence, hold well below the gap and above the vibrations, and the polarisability is by Clausius and Mossotti's relation. A single permittivity is a mean over directions, and the single index and the reflectance follow from the mean electronic permittivity. The principal indices are listed lowest first, and the birefringence is their spread.", "Tensors have x along a and y in the plane of a and b, and a Born tensor is that of the atom at its site's listed position, with a row for each direction of the field. An element's sites are numbered in the structure's order.", "The listed frequencies are harmonic, at Γ and transverse, with each degenerate set given once. Stability away from Γ wasn't calculated.", "The remaining notes are on the crystal's structure and ground state.", "The gap in r²SCAN is typically 20 to 30% too narrow, by our tests."], "values": {"static_permittivity": 7.76, "electronic_permittivity": 2.58, "ionic_permittivity": 5.17, "refractive_index": 1.61, "principal_refractive_indices": [1.604, 1.609, 1.609], "birefringence": 0.006, "reflectance_below_the_gap": 0.054, "electronic_polarisability_Å3_per_formula_unit": 23.6, "static_permittivity_tensor": [[7.14, 0, -0.67], [0, 7.08, 0], [-0.67, 0, 9.05]], "electronic_permittivity_tensor": [[2.58, 0, 0.01], [0, 2.59, 0], [0.01, 0, 2.58]], "born_charges_e": [{"site": "Rb1", "mean": 1.19, "tensor": [[1.23, -0.09, -0.08], [-0.1, 1.16, 0.07], [-0.11, 0.07, 1.19]]}, {"site": "Rb2", "mean": 1.22, "tensor": [[1.15, -0.04, 0.04], [-0.05, 1.32, 0], [0.04, 0, 1.19]]}, {"site": "Rb3", "mean": 1.21, "tensor": [[1.28, 0.1, 0.03], [0.1, 1.22, 0.06], [0.05, 0.05, 1.13]]}, {"site": "Si", "mean": 2.8, "tensor": [[2.69, 0.07, 0.05], [0.04, 2.84, 0.13], [0.05, 0.14, 2.88]]}, {"site": "O1", "mean": -1.96, "tensor": [[-1.22, 0.31, -0.32], [0.28, -2.43, 1.04], [-0.35, 1.01, -2.22]]}, {"site": "O2", "mean": -1.83, "tensor": [[-1.79, 0.26, -0.12], [0.33, -2.07, 0.28], [-0.1, 0.19, -1.62]]}, {"site": "O3", "mean": -1.82, "tensor": [[-1.6, -0.07, 0.23], [-0.03, -1.66, 0.21], [0.3, 0.25, -2.18]]}, {"site": "O4", "mean": -1.8, "tensor": [[-2.34, -0.12, 0.01], [-0.15, -1.59, -0.02], [-0.05, -0.02, -1.48]]}], "infrared_active_frequencies_cm-1": [41, 57, 59, 64, 70, 74, 79, 80, 83, 88, 92, 94, 100, 108, 108, 114, 117, 136, 137, 139, 150, 157, 158, 165, 170, 193, 198, 351, 352, 360, 364, 473, 476, 481, 488, 497, 500, 797, 797, 901, 905, 914, 917, 936, 936], "permittivity_that_each_adds": [0.0, 0.02, 0.01, 0.29, 0.03, 0.04, 0.0, 0.08, 0.62, 0.0, 0.26, 0.1, 0.09, 0.0, 0.09, 0.28, 0.05, 0.12, 0.12, 0.5, 0.55, 0.58, 0.08, 0.21, 0.24, 0.14, 0.1, 0.0, 0.01, 0.0, 0.0, 0.1, 0.1, 0.04, 0.01, 0.0, 0.01, 0.03, 0.03, 0.09, 0.02, 0.04, 0.07, 0.01, 0.02], "other_optical_frequencies_cm-1": [51, 55, 60, 64, 74, 75, 79, 83, 85, 88, 93, 96, 97, 104, 106, 115, 116, 129, 130, 136, 159, 166, 189, 190, 279, 289, 291, 302, 307, 313, 448, 451, 463, 466, 597, 607, 860, 861, 904, 907, 911, 945], "highest_polar_longitudinal_frequency_cm-1": 969}, "structure": {"cell": {"a": 6.755, "b": 9.21, "c": 11.32, "beta": 125.57}, "sites": [["Rb", "4e", 0.1089, 0.2226, 0.2239], ["Rb", "4e", 0.293, 0.5257, 0.0458], ["Rb", "4e", 0.4801, 0.1477, 0.0915], ["Si", "4e", 0.1666, 0.6316, 0.6234], ["O", "2a", 0, 0, 0], ["O", "4e", 0.0039, 0.2234, 0.4346], ["O", "4e", 0.2296, 0.5779, 0.7789], ["O", "4e", 0.4116, 0.6555, 0.6288]], "relaxed_in": "r²SCAN", "starting_structure": "a measured one from the Crystallography Open Database"}, "ground_state": {"method": "r²SCAN", "program": "dft", "energy_above_hull_meV_per_atom": 0, "magnetic_order": "none"}, "notes_on_the_results": {"notes": ["Of the 5.17 that the ions add to the mean permittivity, 0.62 comes from the vibration at 83 cm⁻¹ (kinetic energy 84% Rb and 11% O), 0.58 from that at 157 cm⁻¹ (58% O, 23% Rb and 19% Si) and 0.55 from that at 150 cm⁻¹ (58% O, 24% Si and 18% Rb). The lowest vibration that adds 0.1 or more is at 64 cm⁻¹ (79% Rb and 20% O), and adds 0.29. The polar vibrations' mean frequency, weighted by what each adds and taken over inverse squares, is 116 cm⁻¹.", "The lowest optical vibration's kinetic energy is 81% Rb and 18% O, and the highest one's 54% O and 46% Si.", "The structure's symmetry forbids piezoelectricity."]}, "run_times": {"this_property": ["r²SCAN DFPT Γ-point phonons, permittivity and Born charges with their ground state (30 atoms, 16 k-points, further k-points of its own for the field's response): 81 s on 16 vCPUs (AMD EPYC)."]}}